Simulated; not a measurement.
{"formula": "BeSiAsP", "space_group": "I2_12_12_1", "property": "point defect", "of": {"defect": "As on P's site"}, "method": {"name": "HSE06 supercell at one k-point, with the atoms held where r²SCAN left them after a search in PBEsol, and corrected for its size", "program": "VASP 6.6.1, with our DFT code for the band gap and the permittivities, and pydefect 0.10.1 for the correction"}, "notes": ["Charges from +2 to −2 were calculated, in a supercell of 48 atoms whose images lie 9.8 Å apart. There, at one mean-value k-point, away from Γ, VASP relaxed 13 defect structures with PBEsol, and then, with r²SCAN, the best at each charge that the defect held. A relaxation stops, often at its first step in the second functional, once it is predicted to gain under 4 meV more in the first or 8 meV in the second, and that gain is counted. One that runs out of steps may have up to 50 meV left. The size correction (after Kumagai and Oba) uses a static permittivity of 10.1 to 10.5 by axis.", "VASP then ran HSE06 on one of the defect's structures and on the perfect cell, with the atoms held. Those are the states that were stable in r²SCAN or might become so, and the hybrid hasn't tested any other charge. The valence-band top is the perfect cell's highest level, moved by r²SCAN's step from its k-point to the true top, and the gap of 1.5 eV is HSE06's by our DFT code.", "An electron that might trap itself beside it wasn't sought. Only the nearest neighbours are listed, so longer bonds may be left out.", "The remaining notes are on the crystal's structure and ground state.", "The gap in r²SCAN is typically 20 to 30% too narrow, by our tests."], "caution": "Some of these results are doubtful; see the notes after them.", "structure": {"cell": {"a": 5.221, "b": 5.233, "c": 10.416}, "sites": [["Be", "4c", 0, 0.25, 0.119], ["Si", "4c", 0, 0.25, 0.6213], ["As", "4a", 0.7692, 0, 0.25], ["P", "4b", 0.25, 0.0107, 0]], "relaxed_in": "r²SCAN", "starting_structure": "a calculated one from the Open Quantum Materials Database"}, "values": {"host_band_gap_eV": 1.53, "stable_charges": [0], "transition_levels": []}, "ground_state": {"method": "r²SCAN", "program": "our DFT code", "energy_above_hull_meV_per_atom": 8, "magnetic_order": "none"}, "notes_on_the_results": {"notes": ["The defect is neutral at every Fermi level, with no level found in the gap. No positive state was found to be stable in the gap. No negative state was found to be stable in the gap.", "Counting from the valence-band top, the study from r²SCAN's energies, in the same gap, has no level in the gap.", "At a charge of 0, it has 2 Be at 2.26 Å and 2 Si at 2.35 Å, where P had 2 Be at 2.19 Å and 2 Si at 2.27 Å.", "Another form of this crystal is 5 meV per atom lower, so this one may be unstable to a distortion that this supercell can't hold."], "on_the_method": {"known_error": "This sort of defect wasn't checked systematically, but donors' levels deeper than 0.1 eV were 0.3 eV from measured ones on average, and anion vacancies' 0.5 eV."}}, "run_times": {"this_property": ["Our DFT code, r²SCAN single point (8 atoms, 72 k-points): 6 s on 4 vCPUs (AMD EPYC).", "Our DFT code, HSE06 single point with band energies, 2 runs (8 atoms, 5×5×5 k-mesh): 47 s (bands at 2 k-points) and 49 s (bands at 1 k-point) on 16 vCPUs (AMD EPYC).", "Our DFT code, r²SCAN single point with band energies (8 atoms, 128 k-points, bands at 4 k-points): 9 s on 4 vCPUs (AMD EPYC).", "Our DFT code, r²SCAN DFPT Γ-point phonons, permittivity and Born charges with their ground state (8 atoms, 144 k-points, 9×9×9 k-mesh for the density and further k-points of its own for the field's response): 36 s on 16 vCPUs (AMD EPYC).", "pydefect, finite-size charge corrections, 11 runs: 2 to 3 s each on 4 vCPUs (AMD EPYC), summing to 24 s.", "Its runs, timed or not, include those on the perfect crystal, and the semilocal search for the defect's structures."]}}